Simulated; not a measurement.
{"formula": "Pt15AlSn4", "space_group": "P4/mmm", "property": "Mössbauer parameters", "of": {"nucleus": "119Sn"}, "method": {"name": "r²SCAN", "program": "dft", "known_error": "In our tests its isomer shifts missed 27 measured ones by 0.12 mm/s on average, and its splittings were typically a quarter off, and too large for tin(II)."}, "notes": ["The parameters are for atoms at rest. Velocities are for the γ ray of 23.87 keV. The splitting has the sign of eQVzz, for the excited level's tabulated quadrupole moment Q of −132 mb (Stone, IAEA, INDC(NDS)-0833, 2021). A site's number counts its element's sites in the structure's order.", "The isomer shift is against CaSnO₃ or SnO₂, from the density at the nucleus by a straight line that is fitted to the measured shifts of 27 sites. How well it ranks similar crystals hasn't been tested.", "Spin–orbit coupling is left out, which can move the gradients at and beside Pt and Sn. In our tests it moved some heavy elements' by next to nothing, and Bi's in Bi₂Se₃ by over half."], "structure": {"cell": {"a": 3.996, "c": 20.022}, "sites": [["Pt", "1a", 0, 0, 0], ["Pt", "2e", 0, 0.5, 0.5], ["Pt", "2g", 0, 0, 0.1962], ["Pt", "2g", 0, 0, 0.3987], ["Pt", "4i", 0, 0.5, 0.0934], ["Pt", "4i", 0, 0.5, 0.2971], ["Al", "1c", 0.5, 0.5, 0], ["Sn", "2h", 0.5, 0.5, 0.1943], ["Sn", "2h", 0.5, 0.5, 0.3982]], "relaxed_in": "r²SCAN", "starting_structure": "a guess, made by putting other elements into a known structure and scaling its cell"}, "values": {"sites": {"Sn1": {"isomer_shift_mm_per_s": 1.45, "quadrupole_splitting_mm_per_s": -0.1, "Vzz_1e21_V_per_m2": 1.26, "asymmetry": 0, "Vzz_axis": "along c"}, "Sn2": {"isomer_shift_mm_per_s": 1.41, "quadrupole_splitting_mm_per_s": -0.06, "Vzz_1e21_V_per_m2": 0.69, "asymmetry": 0, "Vzz_axis": "along c"}}, "mean_isomer_shift_mm_per_s": 1.43}, "ground_state": {"method": "r²SCAN", "program": "dft", "energy_above_hull_meV_per_atom": 0, "magnetic_order": "none"}, "notes_on_the_results": {"notes": ["By Löwdin's projections, Sn1's valence shell holds 1.45 s and 2.57 p electrons, of which the p orbital along the axis of Vzz holds 0.85 electrons, and the two across it 0.86 each on average; Sn2's valence shell holds 1.44 s and 2.56 p electrons, of which the p orbital along the axis of Vzz holds 0.85 electrons, and the two across it 0.85 each on average. These counts move charge from anions to cations, so they compare only between sites with like neighbours, and to about 0.03 electron. In our tests an imbalance of under 0.2 electron followed the gradient poorly. In a few test crystals an s electron was worth about +3.6 mm/s of shift, and a p electron −0.4.", "The remaining notes are on the crystal's structure and ground state.", "Spin–orbit coupling takes the ground state's density of states at the Fermi level from 0.31 to 0.39 per eV per atom."]}, "run_times": {"this_property": ["r²SCAN single point with electric field gradients, 2 runs (20 atoms): 14 s (324 k-points) and 30 s (576 k-points) on 16 vCPUs (Intel Xeon).", "r²SCAN single point (20 atoms, 676 k-points): 53 s on 16 vCPUs (Intel Xeon).", "Together these used 26 vCPU-minutes."]}}